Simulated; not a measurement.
{"step": "Rh(C2H4)2(Cp)* → Rh(C2H4)(Cp)* + C2H4*", "covered_by": "CO*, 13 in the cell, or 7.3 a nm²", "abbreviations": {"Cp": "cyclopentadienyl, C5H5"}, "face": "Rh(211)", "about": "Part of a network of reactions for the thermal atomic layer deposition of Rh on itself. The slab was cut from the crystal at rev-vdW-DF2's lattice (a = 3.811 Å), and is 8.4 Å thick, with its lowest 50% of atoms held. It has (111) terraces three atoms wide, between (100) steps. In rev-vdW-DF2's tests of this slab with Cl, CO and an adatom, a finer k-mesh than the energies' moved an energy of adsorption by up to 0.02 eV (1.3%), a wider cell (where the site was the same) by 0.006 eV (0.4%), and more held layers by 0.03 eV (1.7%), where the percentages are of those energies' mean size. The clean slab has no moment in rev-vdW-DF2, but r²SCAN+rVV10 has a magnetic state that is 2 meV an atom lower, which isn't used.", "method": "Plane-wave PAW DFT in our DFT code. rev-vdW-DF2 made the structures and vibrations, from starts that learned potentials proposed, and r²SCAN+rVV10, optB88-vdW and RPBE are single points on those structures. optB88-vdW is close kin to rev-vdW-DF2, so their agreement shows little. RPBE has no dispersion, so it binds large fragments too weakly, to the slab and to each other. A star marks what is adsorbed. Energies are electronic, with no zero-point energy unless they say so. PET-MAD ran with D3 dispersion. The slab is Rh120, with its lowest 60 atoms held, in a cell of 1.78 nm² by 25 Å, with a dipole correction. Its k-mesh is 2×2 shifted for structures and 2×2 shifted for energies, which are extrapolated from a Gaussian smearing of 0.2 eV. Each energy had a search for lower electronic states. rev-vdW-DF2's also tested for a magnet, and the other methods have spin only where it found one. In a bond or a structure the slab's atoms are marked (s) and the layer's (l), and z is from the slab's highest atom under the layer alone. Atoms count as bonded within 1.22 times the sum of their covalent radii plus 0.1 Å, and hollows of different stacking aren't told apart. Wavenumbers are with the slab held still, so by the reduced mass the stretch of a bond to one of its atoms is too low, by up to about half where that atom is much the lighter. The layer is held still too, so the stretch of a heavy atom's bond to one of its light atoms can be several times too low. The layer's copies are spectators, and whatever the equation names is added to them. Every structure has that same count, which stay whole on the slab but are arranged anew, and its energy is taken against the layer alone, as its own search arranged it, which needn't be the lowest way. What is added can squeeze the spectators into the rest of a small cell, which can cost more than on a wide face at this coverage. Only a metal atom that is added, bare or in a complex, may bond to spectators, and not if one of its ligands is their like. Any other bond to one counts as another species, and so as another step. Whether such a layer would form, or last at a process's temperature, isn't tested here. Each reactant and product is at its lowest found, in a cell of its own with the whole layer. But Rh(C2H4)2(Cp)* was sought by landing the free molecule, so a lower form may lie behind a barrier. A path may pass through such a form, and the values still count from the given one.", "the_layer_alone_in_rev-vdW-DF2": {"copies_by_their_bonds": {"C to 2 Rh": 9, "C to 3 Rh": 4}}, "search": "The learned potential PET-MAD began 32 scans, tried tops in 80 further arrangements of the spectators, and refined the lowest. DFT tried 3 of its lowest paths, and a lower one may exist. Moves between sites, of the spectators too, are taken to be faster than the step.", "known_errors": ["Against 15 barriers of small molecules on Ru, Rh, Ir and NiAl, derived from measurements (three are those of functionals that match molecular beams, one of them RPBE), the mean absolute error was 0.41 eV (46% of the mean size) in rev-vdW-DF2, 0.50 (55%) in r²SCAN+rVV10, 0.35 (39%) in optB88-vdW and 0.16 (18%) in RPBE. On average rev-vdW-DF2 put the 7 from the gas 0.56 eV (77%) too low, the 5 splittings on the surface 0.29 eV (31%) too low and the 3 recombinations 0.28 eV (22%) too high. In rev-vdW-DF2, 29 differences between them of over 0.2 eV (0.87 on average) were 58% off, and 86% had the right sign. So rev-vdW-DF2 missed our pass mark (0.2 eV and 25%, with differences under 50% off and 85% right in sign). RPBE met it. Trends between faces are barely tested. No measured case had a halogen, a precursor or a large ligand, or was on Mo or a silicide.", "In all 26 whole reactions that were checked against tabulated enthalpies (of metal halides, carbonyls and RuO₄), all four methods put the way from the gaseous precursor to the film too far uphill, by a mean 1.6 to 1.9 eV a molecule (47% to 57% of the mean size). Their spread doesn't show this error, and how it's shared among the steps is unknown.", "That check is of clean faces. Among spectators only two values were checked, water's binding among O on Ru and CO's barrier to burning among O on Rh (with 0.44 of a layer, against the measured 0.5), and the mean absolute error was 0.18 eV (20% of the mean size) in rev-vdW-DF2, 0.33 (37%) in r²SCAN+rVV10, 0.18 (21%) in optB88-vdW and 0.27 (30%) in RPBE. These are too few for a pass.", "A lower arrangement may exist. A fragment that is no step's reactant has seldom had such a start.", "Of 161 random states and tops on covered faces, a search twice as long from another seed found one lower by over 0.1 eV for 29 (18%), by 1.12 eV at most, and only a higher one for 25. It found one for 1 of the 2 that had none.", "In 14 random cases with no spin in the narrower cells, VASP's r²SCAN+rVV10 gave the saddles' heights over their two ends within 0.008 eV of this program's on average (1.0% of their mean size), and 0.04 eV at worst."], "outcome": "On the lowest proposed path DFT found no saddle, and its start relaxed straight to the products. The top is no stationary point: DFT relaxed it with its reacting coordinates held where PET-MAD's path was highest, and with springs on any other bond within the adsorbate that was about to part.", "entrance": "PET-MAD pressed the molecule through the layer onto the slab and lifted it off in several ways, and DFT relaxed only the highest point of the lowest one or two, with the height of its centre held and springs that keep its bonds from stretching far, which can raise it. A point whose layer then moved by over 0.8 Å is passed over, so the easiest way in may be lower. It lay 5.5 Å from the slab, and at -0.56 eV against the free molecule in rev-vdW-DF2. So no clear barrier over the gas was seen, but the potential may hide one further in. The layer moved by up to 0.3 Å in that relaxation, so a point further in may lie higher.", "in_rev-vdW-DF2": {"apart": {"Rh(C2H4)2(Cp)*": "Rh to 5 Rh; C to 1 Rh (×5)"}, "along_the_path": {"top": {"eV_against_the_top_on_the_structures_mesh": 0.0, "parting_Rh1–C11_Å": 2.36, "bonded": "Rh to 5 Rh; C to 1 Rh (×6)"}, "after": {"eV_against_the_top_on_the_structures_mesh": -0.57, "parting_Rh1–C11_Å": 3.4, "bonded": "Rh to 5 Rh; C to 1 Rh (×6)"}}, "at_the_top": {"bonds_to_the_slab_Å": {"Rh1–Rh(s)": [2.65, 2.69, 2.71, 2.73, 2.74], "C8–Rh(s)": [2.11], "C11–Rh(s)": [2.47], "C16–Rh(s)": [2.3], "C18–Rh(s)": [2.05], "C20–Rh(s)": [2.27], "C22–Rh(s)": [2.13]}, "own_bonds_Å": {"Rh1–C2": 2.21, "Rh1–C5": 2.21, "C2–C5": 1.39, "Rh1–C11": 2.36, "C8–C11": 1.44, "Rh1–C14": 2.14, "C14–C16": 1.48, "C16–C18": 1.47, "C18–C20": 1.48, "C14–C22": 1.5, "C20–C22": 1.48}, "bader_charge_e": 0.15, "bader_charges_e": {"Rh1": 0.26, "C2": -0.08, "C5": -0.07, "C8": -0.11, "C11": -0.13, "C14": -0.08, "C16": -0.1, "C18": -0.07, "C20": -0.1, "C22": -0.09}, "work_function_eV": {"the_layer_alone": 6.81, "with_it": 5.99}, "wavenumbers_cm-1": "111i 89 115 120 133 143 146 176 189 200 209 260 282 291 309 316 384 411 433 561 590 609 619 730 736 758 769 790 826 847 859 867 902 918 921 929 947 953 973 978 983 1039 1045 1122 1154 1189 1196 1205 1223 1226 1281 1298 1383 1399 1434 1479 2864 2927 2986 3000 3026 3027 3036 3052 3063 3086 3089 3143 3146", "to_the_nearest_spectators_Å": ["H9–O(l) 2.41", "H13–O(l) 2.41", "H23–C(l) 2.46"], "structure_Å": "Rh1 0.00 0.00 0.75; C2 1.19 -1.57 1.74; H3 1.96 -1.98 1.06; H4 0.53 -2.34 2.15; C5 1.44 -0.37 2.39; H6 0.98 -0.15 3.35; H7 2.35 0.20 2.18; C8 -2.28 -2.13 1.94; H9 -3.37 -2.14 2.02; H10 -1.81 -3.05 2.28; C11 -1.61 -0.88 2.24; H12 -0.79 -0.96 2.96; H13 -2.27 -0.05 2.44; C14 -0.18 1.92 1.67; H15 0.17 1.63 2.67; C16 -1.61 2.33 1.68; H17 -2.27 1.95 2.47; C18 -1.66 3.77 1.40; H19 -2.09 4.43 2.16; C20 -0.36 4.16 0.82; H21 -0.04 5.19 1.03; C22 0.60 3.07 1.10; H23 1.48 3.35 1.70; Rh(s) -0.24 1.39 -1.59; Rh(s) 0.27 -1.24 -1.62; Rh(s) 2.10 0.51 -0.88; Rh(s) -2.39 1.04 -0.06; Rh(s) -1.84 -1.71 -0.08; Rh(s) -3.02 3.64 -0.13; Rh(s) -0.81 4.06 -1.40; Rh(s) 1.55 3.11 -0.81; O(l) -5.71 -2.08 1.47; O(l) -4.55 0.62 1.99; C(l) 3.90 3.66 1.48"}}, "notes": ["On the clean face's lowest proposed path DFT found no saddle, as it only falls towards the products, so there is no top to compare.", "Where a top lies below the reactants or the products, the barrier is only the rise to the higher of those.", "In RPBE the reactant lies above the free molecule at this structure, so barriers and rates from that state mean little there."], "doubts": ["Some of these results are doubtful; see the notes after them."], "notes_on_the_results": {"doubts": ["Rh(C2H4)2(Cp)* has a ring that lies on the surface, and holds its Rh by only one carbon, so it's well on the way to splitting.", "In rev-vdW-DF2 3 of 7 starts of Rh(C2H4)2(Cp)* didn't stay as they were. The lowest of those became Rh(C2H4)(Cp)* + C2H4*, 0.79 eV below the given state, which may be short-lived.", "Rh(C2H4)2(Cp)* on the clean face has a ring that lies on the slab, and holds its Rh by only one carbon, so it's well on the way to splitting.", "In rev-vdW-DF2 3 of 4 starts of Rh(C2H4)2(Cp)* on the clean face didn't stay as they were. The lowest of those became Rh(C2H4)* + (Cp)* + C2H4*, 1.59 eV below the given state, which may be short-lived."]}, "run_times": ["a search for a fragment's layers with the learned potential PET-MAD (192 atoms): 8,826 s on 16 vCPUs (AMD EPYC).", "anneals by molecular dynamics, and relaxations with a learned potential, and not DFT (146 atoms): 90 s on one shared H100.", "relaxations with a learned potential, and not DFT (146 atoms): 2 s on one shared H100.", "rev-vdW-DF2 relaxation of a slab in our DFT code, 4 runs (146 atoms): 480 to 1,630 s each on 16 vCPUs (AMD EPYC, Intel Xeon).", "rev-vdW-DF2 single point on a slab in our DFT code, with a search for lower electronic states, 3 runs (146 to 169 atoms): 99 to 606 s each on 16 vCPUs (AMD EPYC).", "a search for a fragment's poses with the learned potential PET-MAD (143 atoms): 2,230 s on 16 vCPUs (AMD EPYC).", "a search for a step's saddles with the learned potential PET-MAD, 2 runs (143 to 169 atoms): 1,443 to 4,937 s each on 16 vCPUs (AMD EPYC).", "a search for a fragment's poses among spectators with the learned potential PET-MAD (169 atoms): 2,204 s on 16 vCPUs (Intel Xeon).", "rev-vdW-DF2 search for a saddle and its ends in our DFT code, with the learned potential PET-MAD choosing the steps (169 atoms): 9,300 s on 16 vCPUs (Intel Xeon).", "r²SCAN+rVV10 single point on a slab in our DFT code, with a search for lower electronic states, 2 runs (146 to 169 atoms): 263 to 417 s each on 16 vCPUs (AMD EPYC, Intel Xeon).", "optB88-vdW single point on a slab in our DFT code, with a search for lower electronic states, 2 runs (146 to 169 atoms): 260 to 268 s each on 16 vCPUs (Intel Xeon).", "RPBE single point on a slab in our DFT code, with a search for lower electronic states, 2 runs (146 to 169 atoms): 63 to 132 s each on 16 vCPUs (AMD EPYC).", "rev-vdW-DF2 force constants of an adsorbate by finite differences in our DFT code, 4 runs (169 atoms): 1,584 to 5,016 s each on 16 vCPUs (AMD EPYC, Intel Xeon)."]}